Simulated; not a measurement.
{"formula": "RuGa3", "space_group": "P4_2/mnm", "property": "band gap under pressure", "method": {"name": "r²SCAN, from cells of slightly less and more volume with the shape and atoms relaxed, at 0 K", "program": "dft", "known_error": "In our tests of r²SCAN on nine mostly stiff crystals without moments, the gap's dE/d ln V was on average 1.0 eV from the measured one and its dE/dP 7 meV per GPa, though a soft crystal's error per GPa can be many times that."}, "notes": ["The remaining notes are on the crystal's structure and ground state.", "In an intermetallic compound, boride, carbide or silicide of a transition metal, the gap in r²SCAN can be too wide as well as too narrow."], "caution": "Some of these results are doubtful; see the notes after them.", "values": {"gap_slope_with_pressure_meV_per_GPa": -11.5, "gap_slope_with_log_volume_eV": 1.4, "least_direct_gap_slope_with_log_volume_eV": -0.49, "hydrostatic_bulk_modulus_GPa": 121}, "structure": {"cell": {"a": 6.461, "c": 6.727}, "sites": [["Ru", "4f", 0.1598, 0.1598, 0], ["Ga", "4c", 0, 0.5, 0], ["Ga", "8j", 0.3455, 0.3455, 0.2655]], "relaxed_in": "r²SCAN", "starting_structure": "a measured one from the Crystallography Open Database"}, "ground_state": {"method": "r²SCAN", "program": "dft", "energy_above_hull_meV_per_atom": 0, "band_gap_eV": 0.58, "magnetic_order": "none"}, "notes_on_the_results": {"notes": ["With 2% less and more volume (steps of 0.02 in ln V), and the shape and atoms relaxed, the pressure changes by +2.54 and −2.31 GPa, which is a bulk modulus of 121 GPa. Each 1% of volume changes a by 0.27% and c by 0.46%.", "The r²SCAN gap changes by −29 meV when squeezed and by +27 meV when stretched, so dE/d ln V is 1.40 eV and dE/dP is −11.5 meV per GPa.", "The least direct gap changes by +10 meV when squeezed and by −10 meV when stretched, so its dE/d ln V is −0.49 eV and its dE/dP is 4.0 meV per GPa.", "A slope of under 1 eV in the volume is within the method's error, so even its sign is unsure."]}, "run_times": {"this_property": ["r²SCAN relaxation in a fixed cell, 5 runs (16 atoms, 128 k-points): from 6 s (1 step) to 29 s (2 steps) on 16 vCPUs, summing to 70 s.", "r²SCAN single point with band energies, 3 runs (16 atoms, 5×5×5 k-mesh, bands at 54 k-points): 8 to 11 s each on 16 vCPUs (AMD EPYC), summing to 28 s.", "Together these used 26 vCPU-minutes."]}}